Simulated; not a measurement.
{"formula": "C12H12AgN3O5", "space_group": "P-1", "property": "effective masses", "method": {"name": "r²SCAN+rVV10 without spin–orbit coupling or phonons, as the bare bands' conductivity masses, averaged over each edge's carriers at 300 K", "program": "The DFT code and BoltzTraP2 26.3.1"}, "notes": ["A carrier's mass is the harmonic mean over directions.", "The distance to the next band is the least at one k-point, among the states within 0.1 eV of the edge.", "A density-of-states mass gives the effective density of states at 300 K, and can lie under the conductivity mass where a band isn't parabolic.", "Values are capped at 50 mₑ. A heavier mass is only rough, and the interpolation's noise can make it far too light.", "Coordinates of k are in the reciprocal axes of the conventional cell.", "The remaining notes are on the crystal's structure and ground state.", "r²SCAN+rVV10 puts Cu's and Ag's filled d levels too high, so such a compound's gap is typically 0.6 to 1.1 eV too narrow, and can close."], "caution": "Some of these results are doubtful; see the notes after them.", "structure": {"cell": {"a": 6.6, "b": 8.519, "c": 11.607, "alpha": 74.53, "beta": 87.52, "gamma": 74.9}, "sites": [["Ag", "2i", 0.2003, 0.0258, 0.3654], ["C", "2i", -0.0135, -0.0091, 0.1218], ["C", "2i", 0.0488, 0.633, 0.531], ["C", "2i", 0.0771, 0.4585, 0.3954], ["C", "2i", 0.1252, 0.5921, 0.4271], ["C", "2i", 0.1513, 0.4188, 0.2836], ["C", "2i", 0.1906, 0.936, 0.9522], ["C", "2i", 0.1789, 0.9266, 0.0744], ["C", "2i", 0.2077, 0.3158, 0.1255], ["C", "2i", 0.3066, 0.4645, 0.106], ["C", "2i", 0.3127, 0.3292, 0.7995], ["C", "2i", 0.3672, 0.8478, 0.1513], ["C", "2i", 0.394, 0.243, 0.6999], ["O", "2i", 0.179, 0.9843, 0.574], ["O", "2i", 0.2441, 0.5292, 0.2096], ["O", "2i", 0.3748, 0.8251, 0.7289], ["O", "2i", 0.4724, 0.8084, 0.5503], ["O", "2i", 0.4712, 0.2474, 0.8952], ["N", "2i", 0.1266, 0.2957, 0.2467], ["N", "2i", 0.3456, 0.8702, 0.6189], ["N", "2i", 0.3934, 0.8588, 0.2574], ["H", "2i", -0.0273, -0.0161, 0.2164], ["H", "2i", 0.0861, 0.7367, 0.5552], ["H", "2i", 0.0782, 0.339, 0.0621], ["H", "2i", 0.2218, 0.6642, 0.3703], ["H", "2i", 0.2482, 0.5674, 0.0267], ["H", "2i", 0.1634, 0.3084, 0.835], ["H", "2i", 0.3382, 0.887, 0.914], ["H", "2i", 0.3051, 0.4638, 0.7745], ["H", "2i", 0.3005, 0.1607, 0.686], ["H", "2i", 0.3218, 0.2006, 0.1192], ["H", "2i", 0.4018, 0.3325, 0.6139], ["H", "2i", 0.4772, 0.4257, 0.1076]], "relaxed_in": "r²SCAN+rVV10", "starting_structure": "a measured one from the Crystallography Open Database"}, "values": {"electron_mass_mₑ": 7.8, "electron_masses_by_direction_mₑ": {"at 16° from a": 4.2, "at 5° from [1−1−1]": 8.1, "at 24° from the normal to the ac plane": 37}, "electron_mass_within_layers_mₑ": 12, "electron_density_of_states_mass_mₑ": 5.5, "effective_density_of_conduction_states_at_300_K_per_cm3": 3.3e+20, "conduction_bottom_at": "zone-boundary point k = (0, 0.5, 0.5)", "distance_to_the_next_conduction_band_eV": 0.11, "hole_mass_mₑ": "over 50", "hole_masses_by_direction_mₑ": {"at 7° from b": 39, "at 7° from the normal to the ab plane": "over 50", "at 3° from the normal to the bc plane": "over 50"}, "hole_mass_within_layers_mₑ": "over 50", "hole_density_of_states_mass_mₑ": 16, "effective_density_of_valence_states_at_300_K_per_cm3": 1.6e+21, "valence_top_at": "zone-boundary point k = (0.5, 0, 0)", "distance_to_the_next_valence_band_eV": 0.04}, "ground_state": {"method": "r²SCAN+rVV10", "program": "dft", "energy_above_hull_meV_per_atom": 376, "magnetic_order": "none"}, "notes_on_the_results": {"notes": ["Holes, whose edge lies at the zone-boundary point k = (0.5, 0, 0): 38.7 mₑ at 7° from b, 160 at 7° from the normal to the ab plane and 370 at 3° from the normal to the bc plane, with a harmonic mean of 87. Within the layers the mass runs from 38.8 mₑ at 7° from b to 160 at 7° from the normal to the ab plane, with a harmonic mean of 63, or 43.7 with the heavier counted as 50. Their density-of-states mass, with all bands and valleys, is 16.1 mₑ. At the edge's own wavevector, the next band lies 0.13 eV lower. Among the states within 0.1 eV of the edge, that vertical distance falls to about 0.04 eV.", "The remaining notes are on the crystal's structure and ground state.", "The crystal's relaxation moved far from the starting structure.", "Its volume ends 6% smaller and its cell's a ends 7% shorter than in the measured structure from which it began. The calculation leaves out thermal and zero-point expansion."], "on_the_method": {"known_error": "We have no test on bands as narrow as its electrons' and holes', whose masses depend strongly on the functional, and whose real carriers often hop as small polarons."}}, "run_times": {"this_property": ["r²SCAN+rVV10 single point with band energies, 4 runs (66 atoms, 18 k-points): from 31 s (bands at 53 k-points) to 68 s (bands at 320 k-points) on 16 vCPUs (AMD EPYC), summing to 3.5 min.", "BoltzTraP2, band interpolation and Boltzmann transport (66 atoms, 5 bands, 278 irreducible k-points): 3 s on 4 vCPUs (AMD EPYC).", "Together these used 57 vCPU-minutes."]}}